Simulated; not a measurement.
{"formula": "PbBi2Te2Se2", "space_group": "R-3m", "property": "relaxed structure and formation energy", "method": {"name": "r²SCAN+rVV10", "program": "dft", "known_error": "On layered crystals in our tests, it missed measured formation enthalpies by 0.08 eV per atom and volumes by 1.9% on average. Its competing phases and elements may have used any of our builds. Put on one zero, their energies agreed within 0.13 meV per atom in nine of ten, but about one magnetic run in fifty ended in another state."}, "notes": ["A learned potential took the relaxation's first steps, and DFT finished it. No distortion of lower symmetry was looked for, except any that an order of spins or orbitals brings, so the crystal may be unstable against one.", "The values with spin–orbit coupling rest on a further run, with no atom moved. All the others leave it out. In our tests on four compounds of Pb, formation energies lay 0.12 eV per atom below measured enthalpies on average without the coupling, and 0.03 below with it.", "The hull is built from a list of measured and predicted phases of these elements, in the same method. Most of those were relaxed by a learned potential and then loosely by DFT, which in a few left the potential's cell as it was.", "Without spin–orbit coupling, which lowers free atoms of Tl, Pb, Bi and Po, the cohesive energy is too high.", "Our list of phases has no other structure of this formula, so none was compared.", "Its two gaps alone don't show whether spin–orbit coupling has inverted the bands.", "Without spin–orbit coupling, the gap in r²SCAN+rVV10 of a compound of Pb, Bi or Po can be far wider than the real one, as it is in PbTe and Bi₂Te₃.", "With spin–orbit coupling a gap in r²SCAN+rVV10 is usually too narrow, unless the bands are inverted, so it needn't be nearer the real one than the gap without."], "caution": "Some of these results are doubtful; see the notes after them.", "structure": {"cell": {"a": 4.313, "c": 41.543}, "sites": [["Pb", "3a", 0, 0, 0], ["Bi", "6c", 0, 0, 0.4209], ["Te", "6c", 0, 0, 0.1295], ["Se", "6c", 0, 0, 0.2904]], "relaxed_in": "r²SCAN+rVV10", "before_relaxation": {"source": "a guess, made by putting other elements into another crystal's structure, and relaxing or resizing it with learned potentials", "space_group": "R-3m", "cell": {"a": 4.356, "c": 42.067}, "sites": [["Pb", "3a", 0, 0, 0], ["Bi", "6c", 0, 0, 0.4195], ["Te", "6c", 0, 0, 0.1274], ["Se", "6c", 0, 0, 0.2908]]}}, "values": {"formation_energy_eV_per_atom": -0.438, "energy_above_hull_meV_per_atom": 0, "cohesive_energy_eV_per_atom": 3.1, "band_gap_eV": 0.57, "gap_is_direct": true, "least_direct_gap_eV": 0.57, "density_g_per_cm3": 7.73, "volume_Å3_per_atom": 31.87, "magnetic_order": "none", "formation_energy_with_spin_orbit_eV_per_atom": -0.347, "band_gap_with_spin_orbit_eV": 0.17, "least_direct_gap_with_spin_orbit_eV": 0.17, "dimensions_of_bonding": 2, "is_polar": false, "nearest_neighbours_Å": {"Bi–Te": 3.04, "Pb–Se": 3.06}, "neighbours": {"Pb": "6 Se at 3.06 Å [PbSe₆ octahedron]", "Bi": "3 Te at 3.04 Å and 3 Se at 3.10 Å [BiTe₃Se₃ octahedron]", "Te": "3 Bi at 3.04 Å", "Se": "3 Pb at 3.06 Å and 3 Bi at 3.10 Å"}, "lowest_mixture_of_other_formulas": [{"formula": "Pb2Bi2Te2Se3", "space_group": "P-3m1", "share_of_atoms": 0.643, "formation_energy_eV_per_atom": -0.49, "structure_is_by_analogy": true}, {"formula": "Bi2Te2Se", "space_group": "R-3m", "share_of_atoms": 0.357, "formation_energy_eV_per_atom": -0.343, "structure_is_from": "the Materials Project"}], "energy_above_that_mixture_meV_per_atom": -1}, "notes_on_the_results": {"notes": ["With a gap as narrow as this crystal's, r²SCAN+rVV10 can put the wrong valley lowest, as it does in Ge.", "Through its 6 Se, Pb shares edges with 6 Pb and 6 Bi, and corners with 6 Bi. Through its 3 Te and 3 Se, Bi shares edges with 3 Pb and 6 Bi, and corners with 3 Pb.", "The strongest bonds, judged by their lengths, form layers, and the shortest contact between those is Te–Te at 3.97 Å.", "The formation energy is relative to fcc Pb, rhombohedral Bi, trigonal Te and trigonal Se.", "The relaxed crystal is itself among the listed phases, one built by analogy with a form of PbBi₂Te₂S₂.", "No moments survive from a start with parallel spins.", "The band gap is direct, at the zone-boundary point k = (0, 0, 1.5). Here k is in the reciprocal axes of the conventional cell."]}, "run_times": {"relaxation_and_ground_state": ["The learned potential PET-MAD, first guess at the structure, which DFT may not use (7 atoms): 15 s on 4 vCPUs (AMD EPYC).", "r²SCAN+rVV10 single point, 2 runs (7 atoms, 49 k-points): 8 s (spin-polarised) and 11 s on 4 vCPUs.", "r²SCAN+rVV10 relaxation (7 atoms, 49 k-points, 7 steps): 13 s on 4 vCPUs (AMD EPYC).", "r²SCAN+rVV10 relaxation (7 atoms, 196 k-points, 7 steps): 8 s on 16 vCPUs (AMD EPYC).", "r²SCAN+rVV10 single point with band energies, 2 runs (7 atoms, 49 k-points): 13 s (bands at 42 k-points) and 14 s (bands at 40 k-points) on 4 vCPUs (AMD EPYC).", "r²SCAN+rVV10+SOC single point with band energies, 2 runs (7 atoms, 49 k-points): 7 s (bands at 8 k-points) and 8 s (with a search for the band edges over many further k-points) on 16 vCPUs (AMD EPYC).", "Together these used 11 vCPU-minutes."]}}